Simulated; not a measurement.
{"case": "C in place of As at the interface of Al(001) on GaAs(001), ending in As", "method": "The results below are calculated by density functional theory, and not measured. Each follows the name of its functional. The learned potential PET-MAD relaxed 54 starting structures. From its lowest and displacements of the best, r²SCAN in our DFT code (PAW, 500 eV, Gaussian smearing of 0.1 eV) relaxed 12 to 0.02 eV/Å on a shifted 3×3 k-mesh, and gave the listed sites' values on 5×5. The slab has a dipole correction. Its two ends are held, at the distance that PET-MAD's relaxation or else the clean cell gave, unless r²SCAN's stress across it was over 0.3 GPa and so reset that. HSE06, also in our DFT code, ran on the whole cell at r²SCAN's structures. Its value is its difference from r²SCAN on 3×3, added to r²SCAN's. Taking that on 2×2 instead moves the energies and shifts that are given by up to 0.04 eV. For 3 of HSE06's sites our DFT code warned that a state with a gap or unpaired electrons might lie lower, which wasn't pursued. Band edges are the bulk crystal's in the same functional, placed in the cell by the potential at its atoms. For the lower density, only each region's lowest site, and any undistorted rival of a distorted one, were relaxed again by r²SCAN in a wider cell, with spin where they had it and values on 3×3. The meshes leave a change of under about 0.03 eV between the densities unresolved. A site has spin only where a moment is given. Nothing has spin–orbit coupling.", "check_against_measurements": "Too few measurements were found to check this method on compounds: r²SCAN missed 5 measured shifts of the barrier, all but one by hydrogen at an unknown density, by 0.06 eV (root mean square), against 0.14 eV for guessing no change. At contacts on Si and Ge the same method failed its checks of both segregation energies and shifts. No measurement tested a segregation or partition energy at a contact on a compound, which site is lowest, the barriers themselves, or any value in HSE06 or at the lower density.", "numerical_checks": "In 24 cases at contacts, r²SCAN single points in VASP came within 0.08 eV of our DFT code's for one segregation energy each and any shift, and a finer k-mesh moved those by up to 0.04 eV. A longer search found no lower site for that energy but for a form of Se in Si that only a dense sheet can take. A slab thinner by a fifth moved four dopants' energies at one contact by up to 0.07 eV from the semiconductor's interior and 0.13 eV from the metal's.", "limits": "This is one ordered interface at 0 K, with one dopant atom in each cell. It has no steps, dislocations, vacancies, clusters or second phases, which can dominate a real sample, and nothing tests whether so much of the dopant would dissolve.", "interface": "Calculated figures here are r²SCAN's, unless another method is named. Al (fcc, space group Fm-3m, with a = 3.99 Å before straining) is laid with its (001) face on GaAs(001), and its [1 0 0] direction along the semiconductor's [1 1 0]. The semiconductor has r²SCAN's own lattice, and the contact is strained to fit it, by +0.4% both along that direction and across it. This orientation was picked because it fits a small cell, and needn't be the one in which a real film grows. The GaAs ends in a plane of 4 As. The next plane has 4 Al, and the one over it 8 Al. The bonds from the semiconductor to the contact, up to 1.2 times the sum of the covalent radii, are 8 As–Al of 2.50 Å. The slab has 29 Å of the semiconductor under 16 Å of the contact. The contact's far face is held on the strained crystal's sites, and is bare. Hydrogen closes 6 of the 8 bonds of the semiconductor's far face, and lone pairs fill the rest. The learned potential PET-MAD searched over where the contact begins and how the two lie, with single atoms of Al added or removed, and r²SCAN relaxed 10 of its lowest structures. The lowest of those was taken. Short anneals with that potential then found no lower arrangement of the same atoms. The search may have missed a lower structure, and kept only abrupt ones, so any mixing or further reaction of the two crystals is left out. The structure wasn't compared with a measured one.", "definitions": "The segregation energy is that of the cell with C on the lowest site found at the interface, less that with it on the lowest found in one side's interior, both in place of As. It is negative where the dopant prefers the interface, which reaches from about 3.8 Å under the boundary to 3.7 Å over it. The boundary is the height at which GaAs, below, meets Al. The energies in sites count from that lowest site at the interface. Every cell is neutral and has one dopant, so in an interior too the dopants form a sheet. Its carriers can pass to the other side, 1 to 2 nm away, so that reference isn't a bulk crystal's at a set Fermi level. The shift is the doped cell's barrier for electrons less the clean cell's, from the electrostatic potential at the deep atoms of each side, so that it includes any band bending in the first 1 to 2 nm. The barrier for holes changes by as much the other way. A barrier lies between the Fermi level and a band edge of bulk GaAs, and is negative where the Fermi level is in that band. It wasn't tried in place of Ga or Al or as an interstitial, where it may lie lower.", "warnings": ["Some of these results are doubtful; see the notes after them."], "dopant_density_in_1e14_per_cm2": 1.56, "segregation_energy_eV": {"from the interior of GaAs": {"r2SCAN": -0.75, "HSE06": -0.89}}, "electron_barrier_shift_eV": {"r2SCAN": 0.18, "HSE06": 0.21}, "lowest_site_at_the_interface": {"relaxed_in": "r2SCAN", "place": "the first atomic layer of GaAs", "sort": "in place of As", "height_over_the_boundary_A": -0.7, "neighbours": "2 Al at 2.02 Å and 2 Ga at 2.04 Å", "replaces_atom": 75}, "barriers_eV": {"r2SCAN": {"clean": {"for electrons": 0.47, "for holes": 0.49}, "doped": {"for electrons": 0.65, "for holes": 0.31}}, "HSE06": {"clean": {"for electrons": 0.69, "for holes": 0.66}, "doped": {"for electrons": 0.9, "for holes": 0.45}}}, "at_a_lower_density_in_r2SCAN": {"dopant_density_in_1e14_per_cm2": 0.78, "segregation_energy_eV": {"from the interior of GaAs": null}, "electron_barrier_shift_eV": null, "neighbours_at_the_interface": "2 Al at 2.01 Å and 2 Ga at 2.03 Å"}, "sites": [{"relaxed_in": "r2SCAN", "place": "the interior of GaAs", "sort": "in place of As", "height_over_the_boundary_A": -14.9, "neighbours": "4 Ga at 2.05 Å", "replaces_atom": 38, "counts_as_the_interface": false, "energy_eV": {"r2SCAN": 0.75, "HSE06": 0.89}, "raises_the_upper_ends_levels_against_the_lowers_by_eV": {"r2SCAN": -0.59}}, {"relaxed_in": "r2SCAN", "place": "the seventh atomic layer of GaAs", "sort": "in place of As", "height_over_the_boundary_A": -9.3, "neighbours": "4 Ga at 2.05 to 2.06 Å", "replaces_atom": 42, "counts_as_the_interface": false, "energy_eV": {"r2SCAN": 0.65}, "raises_the_upper_ends_levels_against_the_lowers_by_eV": {"r2SCAN": -0.52}}, {"relaxed_in": "r2SCAN", "place": "the third atomic layer of GaAs", "sort": "in place of As", "height_over_the_boundary_A": -3.6, "neighbours": "4 Ga at 2.04 to 2.06 Å", "replaces_atom": 73, "counts_as_the_interface": true, "energy_eV": {"r2SCAN": 0.35, "HSE06": 0.38}, "electron_barrier_shift_eV": {"r2SCAN": 0.52, "HSE06": 0.68}}, {"relaxed_in": "r2SCAN", "place": "the first atomic layer of GaAs", "sort": "in place of As", "height_over_the_boundary_A": -0.7, "neighbours": "2 Al at 2.02 Å and 2 Ga at 2.04 Å", "replaces_atom": 75, "counts_as_the_interface": true, "energy_eV": {"r2SCAN": 0.0, "HSE06": 0.0}, "electron_barrier_shift_eV": {"r2SCAN": 0.18, "HSE06": 0.21}}], "change_in_an_electrons_potential_energy": {"about": "In r²SCAN, with the dopant on that lowest site: the median over the other atoms in slices of 4 Å, against the deep atoms of GaAs.", "height_over_the_boundary_A": [-29, -26, -22, -18, -14, -10, -6, -2, 2, 6, 10, 14, 17], "eV": [0.01, 0.0, 0.0, 0.0, 0.0, 0.0, 0.01, 0.02, -0.15, -0.18, -0.17, -0.18, -0.18]}, "why_null": ["For the lower density's energy from GaAs and the lower density's shift: the wider cell rearranged away from the dopant."], "structures": {"about": "Cartesian positions in Å, both relaxed in r²SCAN. The doped one has the lowest site at the interface, and began from PET-MAD's relaxed structure. Atoms count from 1.", "cell": [[8.0141, 0.0, 0.0], [0.0, 8.0141, 0.0], [0.0, 0.0, 59.9355]], "boundary_z": 36.67, "held_atoms": [1, 2, 8, 9, 15, 16, 22, 23, 29, 30, 31, 32, 33, 34, 122, 123, 127, 128, 132, 133, 137, 138, 142, 143, 147, 148, 152, 153, 157, 158], "clean": ["As 3.995 6.069 7.632", "Ga 6.172 2.026 9.239", "As 5.999 4.025 10.653", "Ga 8.002 7.999 12.073", "As 8.002 2.008 13.477", "Ga 2.000 6.017 14.912", "As 1.991 0.006 16.332", "As 3.995 1.874 8.020", "Ga 5.825 6.033 9.238", "As 5.998 0.018 10.654", "Ga 8.002 4.032 12.074", "As 8.002 6.016 13.508", "Ga 1.982 2.010 14.912", "As 1.991 4.013 16.332", "As 8.002 5.881 8.020", "Ga 1.818 2.026 9.239", "As 1.991 4.025 10.653", "Ga 3.995 0.025 12.075", "As 3.995 2.009 13.508", "Ga 5.989 6.017 14.912", "As 5.998 0.006 16.332", "As 8.002 2.061 7.632", "Ga 2.165 6.033 9.238", "As 1.992 0.018 10.654", "Ga 3.995 3.992 12.073", "As 3.995 6.015 13.478", "Ga 6.007 2.010 14.912", "As 5.998 4.013 16.332", "H 3.995 4.561 7.507", "H 3.995 0.508 7.383", "H 3.995 2.656 6.738", "H 8.002 6.661 6.736", "H 8.002 4.514 7.386", "H 8.002 0.553 7.507", "Ga 3.995 4.011 17.752", "As 3.994 6.016 19.169", "Ga 5.999 2.009 20.591", "As 5.998 4.013 22.011", "Ga 8.001 0.006 23.431", "As 8.001 2.009 24.850", "Ga 1.991 6.016 26.270", "As 1.990 0.006 27.690", "Ga 3.994 4.013 29.109", "Ga 3.995 0.008 17.752", "As 3.994 2.010 19.173", "Ga 5.997 6.017 20.591", "As 5.998 0.006 22.011", "Ga 8.001 4.013 23.431", "As 8.001 6.016 24.851", "Ga 1.990 2.009 26.270", "As 1.990 4.013 27.690", "Ga 3.994 0.006 29.109", "Ga 8.002 4.015 17.752", "As 8.001 6.017 19.173", "Ga 1.990 2.009 20.591", "As 1.991 4.013 22.011", "Ga 3.994 0.006 23.431", "As 3.994 2.009 24.851", "Ga 5.997 6.016 26.270", "As 5.997 0.006 27.690", "Ga 8.001 4.013 29.109", "Ga 8.002 0.004 17.751", "As 8.001 2.009 19.169", "Ga 1.992 6.017 20.591", "As 1.991 0.006 22.011", "Ga 3.994 4.013 23.431", "As 3.994 6.016 24.850", "Ga 5.998 2.009 26.270", "As 5.997 4.013 27.690", "Ga 8.001 0.006 29.109", "As 3.994 6.016 30.529", "Ga 5.997 2.009 31.949", "As 5.997 4.013 33.367", "Ga 8.000 0.005 34.785", "As 8.000 2.009 36.229", "Al 8.000 2.008 39.719", "Al 5.996 2.008 41.688", "Al 3.992 2.008 43.613", "Al 3.993 6.015 39.719", "Al 3.992 0.005 41.652", "Al 1.989 0.005 43.620", "Al 1.989 2.009 37.740", "As 3.994 2.009 30.529", "Ga 5.997 6.016 31.949", "As 5.997 0.006 33.367", "Ga 8.000 4.012 34.785", "As 8.000 6.016 36.229", "Al 5.996 0.005 39.626", "Al 5.996 6.015 41.688", "Al 3.992 6.015 43.613", "Al 5.996 4.012 39.626", "Al 3.992 4.012 41.652", "Al 1.989 4.012 43.620", "Al 1.989 6.016 37.740", "As 8.001 6.016 30.529", "Ga 1.990 2.009 31.949", "As 1.990 4.013 33.367", "Ga 3.993 0.005 34.785", "As 3.993 2.009 36.229", "Al 3.993 2.008 39.719", "Al 1.989 2.008 41.688", "Al 7.999 2.008 43.613", "Al 1.989 0.005 39.626", "Al 7.999 0.005 41.652", "Al 5.996 0.005 43.620", "Al 5.997 2.009 37.740", "As 8.001 2.009 30.529", "Ga 1.990 6.016 31.949", "As 1.990 0.006 33.367", "Ga 3.993 4.012 34.785", "As 3.993 6.016 36.229", "Al 1.989 4.012 39.626", "Al 1.989 6.015 41.688", "Al 7.999 6.015 43.613", "Al 8.000 6.015 39.719", "Al 7.999 4.012 41.652", "Al 5.996 4.012 43.620", "Al 5.996 6.016 37.740", "Al 5.996 2.008 45.585", "Al 3.992 2.008 47.532", "Al 1.988 2.008 49.483", "Al 7.998 2.008 51.447", "Al 6.001 2.008 53.435", "Al 3.992 0.005 45.579", "Al 1.988 0.005 47.539", "Al 7.999 0.005 49.479", "Al 5.995 0.004 51.447", "Al 3.997 0.004 53.435", "Al 5.996 6.015 45.585", "Al 3.992 6.015 47.532", "Al 1.988 6.015 49.483", "Al 7.998 6.015 51.447", "Al 6.001 6.015 53.435", "Al 3.992 4.012 45.579", "Al 1.988 4.012 47.539", "Al 7.999 4.012 49.479", "Al 5.995 4.011 51.447", "Al 3.997 4.011 53.435", "Al 1.988 2.008 45.585", "Al 7.999 2.008 47.532", "Al 5.995 2.008 49.483", "Al 3.991 2.008 51.447", "Al 1.994 2.008 53.435", "Al 7.999 0.005 45.579", "Al 5.995 0.005 47.539", "Al 3.991 0.005 49.479", "Al 1.988 0.004 51.447", "Al 8.004 0.004 53.435", "Al 1.988 6.015 45.585", "Al 7.999 6.015 47.532", "Al 5.995 6.015 49.483", "Al 3.991 6.015 51.447", "Al 1.994 6.015 53.435", "Al 7.999 4.012 45.579", "Al 5.995 4.012 47.539", "Al 3.991 4.012 49.479", "Al 1.988 4.011 51.447", "Al 8.004 4.011 53.435"], "doped": ["As 3.995 6.069 7.996", "Ga 6.172 2.026 9.603", "As 5.998 4.025 11.014", "Ga 8.002 7.999 12.430", "As 8.002 2.008 13.831", "Ga 2.000 6.017 15.261", "As 1.992 0.006 16.678", "As 3.995 1.874 8.384", "Ga 5.825 6.033 9.603", "As 5.998 0.018 11.014", "Ga 8.002 4.032 12.431", "As 8.002 6.016 13.861", "Ga 1.983 2.010 15.262", "As 1.991 4.014 16.678", "As 8.002 5.881 8.384", "Ga 1.818 2.026 9.603", "As 1.991 4.025 11.014", "Ga 3.995 0.025 12.431", "As 3.995 2.009 13.862", "Ga 5.989 6.017 15.261", "As 5.998 0.006 16.678", "As 8.002 2.061 7.997", "Ga 2.165 6.033 9.603", "As 1.991 0.018 11.014", "Ga 3.995 3.992 12.430", "As 3.995 6.015 13.830", "Ga 6.007 2.010 15.262", "As 5.998 4.014 16.678", "H 3.995 4.561 7.871", "H 3.995 0.508 7.748", "H 3.995 2.656 7.102", "H 8.002 6.661 7.100", "H 8.002 4.514 7.750", "H 8.002 0.553 7.871", "Ga 3.995 4.012 18.094", "As 3.994 6.017 19.510", "Ga 5.999 2.010 20.924", "As 5.999 4.011 22.342", "Ga 8.001 0.011 23.761", "As 8.001 2.010 25.187", "Ga 1.991 6.017 26.581", "As 1.996 -0.004 28.007", "Ga 3.994 4.038 29.436", "Ga 3.995 0.008 18.094", "As 3.994 2.010 19.511", "Ga 5.998 6.017 20.928", "As 5.999 0.009 22.342", "Ga 8.001 4.010 23.761", "As 8.001 6.017 25.169", "Ga 1.997 2.010 26.600", "As 1.996 4.024 28.007", "Ga 3.994 -0.018 29.435", "Ga 8.002 4.016 18.093", "As 8.001 6.017 19.512", "Ga 1.989 2.010 20.924", "As 1.989 4.011 22.342", "Ga 3.994 0.009 23.756", "As 3.994 2.010 25.175", "Ga 5.997 6.017 26.582", "As 5.992 -0.003 28.007", "Ga 8.002 4.018 29.413", "Ga 8.002 0.003 18.093", "As 8.001 2.010 19.506", "Ga 1.991 6.017 20.928", "As 1.989 0.009 22.342", "Ga 3.994 4.011 23.756", "As 3.994 6.017 25.166", "Ga 5.991 2.011 26.601", "As 5.992 4.024 28.008", "Ga 8.002 0.002 29.412", "As 3.993 6.018 30.905", "Ga 5.988 2.010 32.215", "As 6.046 3.973 33.672", "Ga 8.001 0.333 35.178", "C 7.999 2.012 36.337", "Al 8.000 2.009 39.805", "Al 5.966 2.009 41.686", "Al 3.992 2.009 43.612", "Al 3.992 6.016 39.735", "Al 3.992 0.023 41.633", "Al 1.995 0.007 43.626", "Al 1.582 2.011 37.577", "As 3.993 2.010 30.806", "Ga 6.034 6.019 32.301", "As 6.044 0.049 33.674", "Ga 8.001 3.694 35.179", "As 7.999 6.019 36.331", "Al 6.003 0.040 39.632", "Al 5.987 6.016 41.699", "Al 3.992 6.016 43.611", "Al 6.004 3.979 39.631", "Al 3.992 3.995 41.633", "Al 1.995 4.011 43.626", "Al 1.967 6.016 37.807", "As 8.000 6.018 30.837", "Ga 1.996 2.011 32.215", "As 1.942 3.973 33.673", "Ga 3.994 0.053 34.994", "As 3.993 2.011 36.512", "Al 3.991 2.010 39.553", "Al 2.018 2.009 41.686", "Al 7.999 2.009 43.612", "Al 1.981 0.039 39.632", "Al 7.999 0.003 41.673", "Al 5.989 0.007 43.626", "Al 6.402 2.010 37.578", "As 8.000 2.010 30.811", "Ga 1.951 6.018 32.301", "As 1.943 0.049 33.673", "Ga 3.994 3.966 34.991", "As 3.992 6.016 36.370", "Al 1.981 3.980 39.633", "Al 1.996 6.016 41.699", "Al 7.999 6.016 43.615", "Al 7.999 6.016 39.761", "Al 7.999 4.015 41.673", "Al 5.989 4.011 43.627", "Al 6.017 6.017 37.807", "Al 5.994 2.009 45.585", "Al 3.992 2.009 47.534", "Al 1.987 2.008 49.487", "Al 7.998 2.008 51.447", "Al 6.001 2.008 53.436", "Al 3.992 0.006 45.579", "Al 1.991 0.006 47.543", "Al 7.998 0.005 49.480", "Al 5.995 0.005 51.447", "Al 3.997 0.005 53.436", "Al 5.992 6.016 45.586", "Al 3.992 6.016 47.539", "Al 1.987 6.016 49.488", "Al 7.998 6.015 51.447", "Al 6.001 6.015 53.436", "Al 3.992 4.011 45.579", "Al 1.991 4.011 47.543", "Al 7.998 4.012 49.480", "Al 5.995 4.012 51.447", "Al 3.997 4.012 53.436", "Al 1.989 2.009 45.585", "Al 7.999 2.009 47.537", "Al 5.996 2.008 49.487", "Al 3.991 2.008 51.447", "Al 1.994 2.008 53.436", "Al 7.999 0.007 45.577", "Al 5.993 0.006 47.543", "Al 3.991 0.006 49.484", "Al 1.988 0.005 51.447", "Al 8.004 0.005 53.436", "Al 1.991 6.016 45.586", "Al 7.999 6.016 47.533", "Al 5.996 6.016 49.488", "Al 3.991 6.015 51.447", "Al 1.994 6.015 53.436", "Al 7.999 4.010 45.577", "Al 5.993 4.011 47.543", "Al 3.991 4.011 49.484", "Al 1.988 4.012 51.447", "Al 8.004 4.012 53.436"]}, "notes_on_the_results": {"warnings": ["On some of the other sites r²SCAN's Fermi level reaches a band edge, which limits their shifts."]}, "run_times": ["r²SCAN relaxation in our DFT code, 14 runs (158 atoms): 263 to 566 s each on 16 vCPUs (AMD EPYC).", "search of the dopant's sites with the learned potential PET-MAD (158 atoms): 148 s on 16 vCPUs (Intel Xeon).", "r²SCAN single point in our DFT code, 16 runs (158 atoms): 77 to 489 s each on 16 vCPUs (AMD EPYC).", "HSE06 single point in our DFT code, 4 runs (158 atoms): 242 to 672 s each on 60 vCPUs (Intel Xeon).", "HSE06 single point in our DFT code, 4 runs (158 atoms): 121 to 167 s each on 32 vCPUs (AMD EPYC).", "r²SCAN relaxation in our DFT code, 6 runs (316 atoms): 408 to 555 s each on 32 vCPUs (AMD EPYC).", "r²SCAN single point in our DFT code, 3 runs (316 atoms): 181 to 414 s each on 32 vCPUs (AMD EPYC).", "r²SCAN band edges of a bulk crystal in our DFT code, 2 runs (2 atoms): 5 to 7 s each on 16 vCPUs (AMD EPYC).", "HSE06 band edges of a bulk crystal in our DFT code (2 atoms): 8 s on 16 vCPUs (AMD EPYC)."]}